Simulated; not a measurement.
{"formula": "BeCl2", "space_group": "Ibam", "property": "point defect", "of": {"defect": "Cu on Be's site"}, "method": {"name": "r²SCAN+rVV10 supercell at one k-point, searched from several starting structures in PBEsol, corrected for its size, and set against HSE06's band edges", "program": "VASP 6.6.1, with our DFT code for the band edges and the permittivity, and pydefect 0.10.1 for the correction", "known_error": "Twenty-nine levels of Ti to Cu, nearly all in tetrahedral semiconductors, were 0.2 eV from measured ones on average, but both in gaps of over 3.5 eV were 0.8 too high; formation energies were 0.5 eV off for Schottky and Frenkel pairs, nearly all in halides, and a like calculation of neutral oxygen vacancies was 0.8 eV off."}, "notes": ["Charges from +1 to −3 were calculated, in a supercell of 48 atoms whose images lie 10.4 Å apart. There, at one mean-value k-point, away from Γ, VASP relaxed 18 defect structures with PBEsol, and then, with r²SCAN+rVV10, the best at each charge that the defect held. A relaxation stops, often at its first step in the second functional, once it is predicted to gain under 4 meV more in the first or 8 meV in the second, and that gain is counted. One that runs out of steps may have up to 50 meV left. The size correction (after Kumagai and Oba) uses a static permittivity of 3.0 to 4.8 by axis.", "Each charge's spin was chosen at a k-point that splits degenerate levels, and in PBEsol unless another came close there, so a higher one may be the true one. Only the nearest neighbours are listed, so longer bonds may be left out.", "The remaining notes are on the crystal's structure and ground state.", "A real form can lie above another if it is made at high pressure or temperature. DFT can also misrank two forms, as r²SCAN puts rutile above anatase, and hcp Co above bcc.", "The gap of a halide in r²SCAN+rVV10 is typically 25 to 35% too narrow, by our tests."], "caution": "Some of these results are doubtful; see the notes after them.", "structure": {"cell": {"a": 5.155, "b": 9.693, "c": 5.204}, "sites": [["Be", "4a", 0, 0, 0.25], ["Cl", "8j", 0.2129, 0.1135, 0]], "relaxed_in": "r²SCAN+rVV10", "starting_structure": "a measured one from the Crystallography Open Database"}, "values": {"stable_charges": null, "transition_levels": null, "formation_energy_with_fermi_level_at_valence_band_top_eV": null, "formation_energy_with_fermi_level_in_mid_gap_eV": null}, "ground_state": {"method": "r²SCAN+rVV10", "program": "our DFT code", "energy_above_hull_meV_per_atom": 16, "magnetic_order": "none"}, "notes_on_the_results": {"notes": ["The band edges are HSE06's, by our DFT code, 7.9 eV apart. Aligned by the mean electrostatic potential, HSE06's valence-band top lies 0.63 eV below r²SCAN+rVV10's, and its conduction-band bottom 0.21 eV above r²SCAN+rVV10's, whose gap is 7.01 eV with the supercell's settings. Unless it is said below, a deep level stays put while those edges move, so its depth changes by that edge's shift.", "The defect's levels aren't settled, since at a charge of −3 the whole cell rearranged. Started from the same rearrangement, the perfect supercell gains nothing that matters in PBEsol, so the rearrangement is the defect's own, and reaches too far for this cell.", "The study goes on without counting those runs of the defect, so none of the numbers below is settled. As the Fermi level rises through the gap, the defect's charge goes from +1 to 0, then −1. (+1/0) lies 0.47 eV above the valence-band top and 7.38 eV below the conduction-band bottom. (0/−1) lies 3.36 eV above the valence-band top and 4.49 eV below the conduction-band bottom.", "At a charge of −1, it has 4 Cl at 2.29 Å and 2 Be at 2.57 Å, where Be had 4 Cl at 2.03 Å and 2 Be at 2.60 Å. At a charge of 0, with one unpaired electron and 61% of the atoms' spin on one Cu, it has 4 Cl at 2.22 Å and 2 Be at 2.70 Å, where Be had 4 Cl at 2.03 Å and 2 Be at 2.60 Å. At a charge of +1, with two unpaired electrons and 39% of the atoms' spin on one Cu, it has 4 Cl at 2.19 Å, where Be had 4 Cl at 2.03 Å.", "Formation energy, not settled: 0.25 eV with the Fermi level in mid-gap (0.34 eV at the valence-band top and −3.68 eV at the conduction-band bottom), under the conditions of growth that favour the defect most, with chemical potentials, counted from the elements at 0 K, of −0.09 eV for Cu and −2.68 eV for Be, in equilibrium with Cl₂ gas at 1000 K and 1 bar and solid Cu₃Cl₄ from OQMD. Where the energy is below zero, the defect would form until it had moved the Fermi level.", "At a charge of 0 the defect can capture an electron from the conduction-band bottom, which frees 4.49 eV. Its luminescence isn't settled, since its levels aren't, so these numbers are only for information. The atoms then move, by 3.1 amu^½ Å in mass-weighted distance, and give 0.58 eV to phonons, so the emission peaks at 3.91 eV. Of that relaxation, 0.18 eV is the correction for the cell's size, mostly for the ions' polarisation beyond it. The motion and its forces are only those within the cell. By the forces that set off that motion, the phonons' mean energy is 46 meV, and so the Huang–Rhys factor is 13. That makes the band 0.38 eV wide at half its height in the cold, and 0.46 eV at 300 K. The two states' parabolas cross 6.6 eV up, which is the classical barrier to capture without light. Any error in HSE06's gap passes into these energies.", "At a charge of −3 at least one starting structure didn't settle, or rearranged the whole cell, and is left out. Where Cu has a partly filled d or f shell, its levels are less sure, since r²SCAN misplaces such a shell.", "These further numbers aren't settled. Another state at a charge of −3 isn't counted, since the whole cell rearranged. If it is counted, then by r²SCAN+rVV10's own states, at +1, 0, −1, −2 and −3, (−1/−3) lies 0.12 eV below the conduction-band bottom.", "The remaining notes are on the crystal's structure and ground state.", "The crystal lies 16 meV per atom above another structure of this formula, a measured one (COD 1526854) in space group I4_1/acd."]}, "run_times": {"this_property": ["Our DFT code, r²SCAN single point, 2 runs (6 atoms): 5 s (75 k-points) and 6 s (300 k-points) on 4 vCPUs (AMD EPYC).", "Our DFT code, r²SCAN single point with band energies, 2 runs (6 atoms, 75 k-points): 5 s (bands at 11 k-points) and 6 s (bands at 96 k-points) on 4 vCPUs (AMD EPYC).", "Our DFT code, HSE06 single point with band energies (6 atoms, 48 k-points, bands at 2 k-points): 14 s on 16 vCPUs (Intel Xeon).", "Our DFT code, r²SCAN single point with band energies (6 atoms, 128 k-points, bands at 4 k-points): 6 s on 4 vCPUs (Intel Xeon).", "Our DFT code, r²SCAN DFPT Γ-point phonons, permittivity and Born charges with their ground state (6 atoms, 75 k-points, further k-points of its own for the field's response): 11 s on 4 vCPUs (AMD EPYC).", "pydefect, finite-size charge corrections, 23 runs: 2 to 3 s each on 4 vCPUs (Intel Xeon), summing to 51 s.", "Its runs, timed or not, include those on the perfect crystal, and any on an element, but not those behind its hull of competing phases."]}}